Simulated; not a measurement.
{"material": "amorphous Al₈₀Ca₂₀ oxynitride with 41% N", "nominal_atomic_percent": {"Al": 37.01, "Ca": 9.25, "N": 22.03, "O": 31.71}, "how_its_cells_were_made": "The learned potential PET-MAD-S 1.6 cooled 6 melts of about 98 atoms (starting temperature 3400 to 4100 K) at 75 to 89 K/ps, with its pressure corrected to DFT's, to 45% of their starting temperature, and then to 300 K in a few ps. VASP, in r²SCAN+rVV10 without spin, then relaxed each glass's atoms and volume at 0 K. Springs kept the hot anions from pairing. So fast a quench leaves more disorder than a real glass has, and the composition may really crystallise or unmix.", "cells": 6, "density": {"method": "The volume that VASP's r²SCAN+rVV10 gave after the learned potential's quench.", "known_error": "It was 4% from the measured density (root mean square) in 45 oxide glasses and dense films.", "g_per_cm3": 3.04}, "thermal_conductivity": {"method": "Calculated by the harmonic theory of Allen and Feldman, in r²SCAN+rVV10 without spin, by our plane-wave PAW DFT code. That relaxed each cell's atoms again at its volume, to 0.003 eV/Å, and found its force constants by perturbation theory, at 500 eV and Γ. They were interpolated to 4×4×4 wavevectors, with the long-ranged forces of the Born charges. A mode's diffusivity sums its couplings to the others by the heat flux, and we gave that sum's delta function a Gaussian's standard deviation of 1.4 to 1.5 meV, which is four spacings of the lower half of the modes. The modes have Bose–Einstein statistics, and the structure is frozen at every temperature. Anharmonicity, the long free paths of sound waves, any electrons' heat and a film's interfaces are left out.", "known_error": "It usually reads low, and it failed its check on films. For about 55 bulk oxide glasses at room temperature, it gave a median 0.8 of the measured value, and 0.65 to 1.1 for eight in ten. About a quarter of those were measured as diffusivities, which we multiplied by our own heat capacities. For 19 oxide and nitride films the median was 0.8 too, but that range was 0.5 to 1.6, and it predicted the changes between one laboratory's films no better than assuming none. In–Zn and In–Ga–Zn oxides read 0.45 to 0.75, and no oxide of Hf or Zr could be checked. Other temperatures are nearly unchecked, and the cold values can be much lower still, as Si₃N₄'s was at 100 K.", "numerical_tests": "In tests on three to fourteen oxide cells each, other k-points, a higher cutoff or HSE06 moved the value at 300 K by under 2%. Twice the atoms moved Al₂O₃'s by 2%, and SiO₂'s by −1 ± 8%. VASP's force constants, with our own sum, agreed within 3% in two cells.", "at_300_k_w_per_m_k": 1.28, "its_standard_error_over_the_cells": 0.02, "by_cell_at_300_k_w_per_m_k": {"1": 1.3, "2": 1.32, "3": 1.26, "4": 1.24, "5": 1.35, "6": 1.25}, "thermal_diffusivity_at_300_k_mm2_per_s": 0.557, "by_temperature_w_per_m_k": {"100 K": 0.523, "150 K": 0.81, "200 K": 1.02, "250 K": 1.17, "300 K": 1.28, "400 K": 1.42, "500 K": 1.5, "600 K": 1.55}}, "minimum_thermal_conductivity": {"method": "Cahill and Pohl's formula, for comparison, with the speeds of sound from Voigt's averages of VASP's r²SCAN+rVV10 elastic constants. For those a learned potential proposed how the ions follow a strain.", "known_error": "For about 75 oxides and nitrides, the value at 300 K was a median 1.0 times the measured one, and 0.7 to 1.6 for eight in ten. Such cells' Young's moduli average about a fifth under the measured ones, so the speeds are probably a tenth low.", "longitudinal_and_transverse_speeds_km_per_s": [8.01, 4.47], "at_300_k_w_per_m_k": 1.4, "at_high_temperature_w_per_m_k": 1.8}, "thermodynamics": {"method": "Our harmonic sums over the same r²SCAN+rVV10 modes of our DFT code, at constant volume.", "known_error": "They weren't checked against measurements. They leave out anharmonicity, expansion, the glass transition and the configurational entropy.", "heat_capacity_j_per_g_k": {"100 K": 0.233, "150 K": 0.401, "200 K": 0.548, "250 K": 0.667, "300 K": 0.76, "400 K": 0.887, "500 K": 0.963, "600 K": 1.01}, "vibrational_entropy_at_300_k_j_per_k_and_mole_of_atoms": 14.3, "zero_point_energy_mev_per_atom": 86.3}, "vibrations": {"method": "Our sums over the same harmonic r²SCAN+rVV10 modes and Allen–Feldman diffusivities of our DFT code, with the cells pooled. A participation ratio is 1 where all atoms share a mode's energy equally.", "known_error": "They weren't checked against measurements. In four cells of various glasses, VASP's wavenumbers agreed within about 5 cm⁻¹ (root mean square). So small a cell describes the lowest band poorly, and overstates a localised mode's participation ratio.", "columns": ["per cent of the modes", "their mean diffusivity in mm²/s", "per cent of the conductivity at 300 K", "their mean participation ratio at Γ", "per cent of the infrared intensity at Γ, by the Born charges of every cell"], "by_wavenumber_per_cm": {"0 to 100": [3.0, 1.163, 9.2, 0.17, 0.7], "100 to 200": [12.0, 0.736, 22.8, 0.33, 3.0], "200 to 300": [15.4, 0.663, 24.4, 0.47, 4.9], "300 to 400": [15.0, 0.587, 18.9, 0.47, 7.9], "400 to 500": [12.1, 0.472, 10.7, 0.43, 9.9], "500 to 600": [11.4, 0.35, 6.2, 0.38, 13.7], "600 to 700": [11.0, 0.265, 3.7, 0.31, 24.9], "700 to 800": [9.6, 0.232, 2.3, 0.24, 21.1], "800 to 900": [7.3, 0.248, 1.4, 0.18, 10.2], "900 to 1000": [3.1, 0.185, 0.4, 0.08, 3.5], "1000 to 1100": [0.1, 0.022, 0.0, 0.03, 0.1]}}, "dielectric_response": {"method": "Perturbation theory in r²SCAN+rVV10 by our DFT code, on a shifted 2×2×2 mesh, with the ions' part from the harmonic modes at Γ. One soft mode can dominate that part in a cell, so these are medians over every cell.", "known_error": "These weren't themselves checked against measurements. In 356 oxide cells both constants were a median 2% above those of a method in VASP, whose static constant erred by about 25% against measured oxides. That one was 1.6 to 1.8 times too high for five of nine films with much La or Zr, and only 0.4 to 0.6 of the four highest measured constants, those of Nb₂O₅, SrTa₂O₆, LaLuO₃ and a bismuth borate.", "electronic_dielectric_constant": 3.49, "static_dielectric_constant": 11.0, "mean_born_charges_e": {"Al": 2.55, "Ca": 2.39, "N": -2.35, "O": -2.05}}, "run_times": ["r²SCAN+rVV10 relaxation, perturbation theory with a field and Allen–Feldman sums in our DFT code, 6 runs (95 to 102 atoms): 296 to 497 s each on 16 vCPUs (AMD EPYC)."]}